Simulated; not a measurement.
{"formula": "Ba4Au3Bi", "space_group": "I4/mmm", "property": "electric field gradients and quadrupole couplings", "method": {"name": "r²SCAN", "program": "dft", "known_error": "These runs use's own PAW data, which differ from the ground state's."}, "notes": ["Spin–orbit coupling is left out, which can move the gradients at and beside Au and Bi. In our tests it moved some heavy elements' by next to nothing, and Bi's in Bi₂Se₃ by over half."], "caution": "Some of these results are doubtful; see the notes after them.", "structure": {"cell": {"a": 5.783, "c": 16.391}, "sites": [["Ba", "8g", 0, 0.5, 0.1285], ["Au", "2a", 0, 0, 0], ["Au", "4e", 0, 0, 0.2447], ["Bi", "2b", 0, 0, 0.5]], "relaxed_in": "r²SCAN", "starting_structure": "a calculated one from the Alexandria database"}, "values": {"sites": {"Ba": {"Vzz_1e21_V_per_m2": 3.64, "asymmetry": 0.31, "isotope": "137Ba", "quadrupole_coupling_size_MHz": 20.8, "highest_NQR_line_MHz": 10.6}, "Au1": {"Vzz_1e21_V_per_m2": -3.61, "asymmetry": 0.0, "isotope": "197Au", "quadrupole_coupling_size_MHz": 47.8, "highest_NQR_line_MHz": 23.9}, "Au2": {"Vzz_1e21_V_per_m2": 6.83, "asymmetry": 0.0, "isotope": "197Au", "quadrupole_coupling_size_MHz": 90.3, "highest_NQR_line_MHz": 45.2}, "Bi": {"Vzz_1e21_V_per_m2": -2.74, "asymmetry": 0.0, "Vzz_axis": "along c", "isotope": "209Bi", "quadrupole_coupling_size_MHz": 28.0, "highest_NQR_line_MHz": 4.67}}}, "ground_state": {"method": "r²SCAN", "program": "dft", "energy_above_hull_meV_per_atom": 67, "magnetic_order": "none"}, "notes_on_the_results": {"notes": ["The gradients are for atoms at rest. Vzz is the tensor's principal value of largest size. A coupling is the size of eQVzz/h, for the isotope's tabulated quadrupole moment Q (Stone, IAEA, INDC(NDS)-0833, 2021, and for Bi arXiv:2503.19488). A site's number counts its element's sites in the structure's order.", "At Bi, a coarser mesh of k-points changes the gradient by 7%.", "By Löwdin's projections in the DFT code, Bi's p orbital along the axis of Vzz holds 1.27 electrons, and the two across it 1.26 each on average. These counts move charge from anions to cations, so they compare only between sites with like neighbours, and to about 0.03 electron. In our tests an imbalance of under 0.2 electron followed the gradient poorly.", "The gradient at Au1 and Au2 is less sure than the known error says. Those of linear gold(I) were 11 to 38% too small, and those of square-planar gold(III) up to 1.9 mm/s off, most of all where the measured one is near zero.", "At Ba, Au1 and Au2, a coarser mesh of k-points may change the gradient by up to a quarter, or by 0.04 × 10²¹ V/m² where it is small."]}, "run_times": {"this_property": ["r²SCAN single point with electric field gradients (8 atoms, 1,600 k-points): 88 s on 4 vCPUs (Intel Xeon).", "r²SCAN single point with electric field gradients on a coarser k-mesh as a check (8 atoms, 800 k-points): 57 s on 4 vCPUs (Intel Xeon).", "r²SCAN single point (8 atoms, 392 k-points): 34 s on 4 vCPUs (AMD EPYC).", "Together these used 12 vCPU-minutes."]}}